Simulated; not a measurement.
{"formula": "YNbNi2Sn2", "space_group": "Pmn2_1", "property": "relaxed structure and formation energy", "method": {"name": "r²SCAN", "program": "dft", "known_error": "On alloys and other crystals with few anions or none in our tests, it missed measured formation enthalpies by 0.05 eV per atom and volumes by 1.5% on average. Its competing phases and elements may have used any of our builds. Put on one zero, their energies agreed within 0.13 meV per atom in nine of ten, but about one magnetic run in fifty ended in another state."}, "notes": ["A learned potential took the relaxation's first steps, and DFT finished it. No distortion of lower symmetry was looked for, except any that an order of spins or orbitals brings, so the crystal may be unstable against one.", "The values with spin–orbit coupling rest on a further run, with no atom moved. All the others leave it out.", "The hull is built from a list of measured and predicted phases of these elements, in the same method. Most of those were relaxed by a learned potential and then loosely by DFT, which in a few left the potential's cell as it was.", "In our tests the cohesive energies of 22 transition metals missed by 0.4 eV per atom on average, and a compound carries its elements' errors in proportion.", "A label such as Ni1 counts that element's sites, in the structure's order.", "Our list of phases has no other structure of this formula, so none was compared.", "In an intermetallic compound, boride, carbide or silicide of a transition metal, the gap in r²SCAN can be too wide as well as too narrow."], "caution": "Some of these results are doubtful; see the notes after them.", "values": {"formation_energy_eV_per_atom": -0.562, "energy_above_hull_meV_per_atom": 0, "cohesive_energy_eV_per_atom": 4.96, "band_gap_eV": 0.52, "gap_is_direct": false, "least_direct_gap_eV": 0.62, "density_g_per_cm3": 7.64, "volume_Å3_per_atom": 19.45, "magnetic_order": "none", "formation_energy_with_spin_orbit_eV_per_atom": -0.562, "band_gap_with_spin_orbit_eV": 0.51, "least_direct_gap_with_spin_orbit_eV": 0.62, "dimensions_of_bonding": 3, "is_polar": true, "nearest_neighbours_Å": {"Nb–Ni": 2.42, "Ni–Sn": 2.53, "Y–Ni": 2.72}, "neighbours": {"Y": "4 Ni (2 at 2.72, 1 at 2.78 and 1 at 2.87 Å) and 6 Sn at 3.07 to 3.14 Å", "Nb": "4 Ni (1 at 2.42, 1 at 2.59 and 2 at 2.64 Å) and 6 Sn at 3.02 to 3.12 Å", "Ni1": "4 Sn (1 at 2.53, 1 at 2.62 and 2 at 2.66 Å), 3 Nb (1 at 2.59 and 2 at 2.64 Å) and 1 Y at 2.87 Å", "Ni2": "1 Nb at 2.42 Å, 4 Sn (2 at 2.62, 1 at 2.67 and 1 at 2.97 Å) and 3 Y (2 at 2.72 and 1 at 2.78 Å)", "Sn1": "4 Ni (3 at 2.62 and 1 at 2.97 Å), 2 Nb at 3.02 Å and 4 Y (1 at 3.07, 1 at 3.11 and 2 at 3.12 Å)", "Sn2": "4 Ni (1 at 2.53, 2 at 2.66 and 1 at 2.67 Å), 4 Nb (2 at 3.03, 1 at 3.05 and 1 at 3.12 Å) and 2 Y at 3.14 Å"}, "lowest_mixture_of_other_formulas": [{"formula": "YNiSn", "space_group": "Pnma", "share_of_atoms": 0.478, "formation_energy_eV_per_atom": -0.708, "structure_is_from": "the Materials Project"}, {"formula": "Nb4Ni5Sn5", "space_group": "I-4", "share_of_atoms": 0.383, "formation_energy_eV_per_atom": -0.295, "structure_is_from": "OQMD"}, {"formula": "YNb6Sn5", "space_group": "R-3m", "share_of_atoms": 0.09, "formation_energy_eV_per_atom": -0.367, "structure_is_by_analogy": true}, {"formula": "NbNi3", "space_group": "Pmmn", "share_of_atoms": 0.05, "formation_energy_eV_per_atom": -0.281, "structure_is_from": "the Materials Project"}], "energy_above_that_mixture_meV_per_atom": -64}, "structure": {"cell": {"a": 4.326, "b": 8.741, "c": 6.171}, "sites": [["Y", "2a", 0, 0.1214, 0], ["Nb", "2a", 0, 0.6235, 0.0119], ["Ni", "2a", 0, 0.3892, 0.2685], ["Ni", "2a", 0, 0.8504, 0.2356], ["Sn", "2a", 0, 0.1362, 0.4965], ["Sn", "2a", 0, 0.6192, 0.5179]], "relaxed_in": "r²SCAN", "before_relaxation": {"source": "a calculated one from the Open Quantum Materials Database", "space_group": "Pmn2_1", "cell": {"a": 4.352, "b": 8.753, "c": 6.198}, "sites": [["Y", "2a", 0, 0.1218, 0], ["Nb", "2a", 0, 0.6238, 0.0093], ["Ni", "2a", 0, 0.3883, 0.2659], ["Ni", "2a", 0, 0.8537, 0.2376], ["Sn", "2a", 0, 0.1347, 0.4958], ["Sn", "2a", 0, 0.6196, 0.5161]]}}, "notes_on_the_results": {"notes": ["With a gap as narrow as this crystal's, r²SCAN can put the wrong valley lowest, as it does in Ge.", "The formation energy is relative to hcp Y (ferromagnetic in r²SCAN, unlike the real metal; the moments lower that metal by about 40 meV per Y atom), bcc Nb, ferromagnetic fcc Ni and grey Sn.", "The relaxed crystal is itself among the listed phases, one from OQMD.", "No moments survive from a start with parallel spins.", "The band gap is indirect, from Γ to a point near k = (0.48, 0, 0). The least direct gap lies at Γ. Here k is in the reciprocal axes of the conventional cell."]}, "run_times": {"relaxation_and_ground_state": ["The learned potential PET-OMat, first guess at the structure, which DFT may not use (12 atoms): 11 s on 4 vCPUs (AMD EPYC).", "r²SCAN single point, 4 runs (12 atoms): from 16 s (48 k-points) to 46 s (54 k-points, spin-polarised) on 4 vCPUs, summing to 1.9 min.", "r²SCAN relaxation (12 atoms, 90 k-points, 5 steps): 13 s on 16 vCPUs (AMD EPYC).", "r²SCAN single point with band energies (12 atoms, 96 k-points, bands at 127 k-points): 18 s on 16 vCPUs (AMD EPYC).", "r²SCAN single point with band energies, 4 runs (12 atoms, 96 k-points): from 26 s (bands at 12 k-points) to 43 s (bands at 35 k-points) on 4 vCPUs (Intel Xeon), summing to 2.3 min.", "r²SCAN+SOC single point with band energies (12 atoms, 48 k-points, bands at 14 k-points): 20 s on 16 vCPUs (AMD EPYC).", "Together these used 31 vCPU-minutes."]}}